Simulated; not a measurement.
{"formula": "CoGa2O4", "space_group": "Imma", "property": "permittivity and refractive index", "units": {}, "notes": ["The starting structure is a calculated one from the Alexandria database, with 14 atoms in the primitive cell.", "The real crystal is a cubic spinel with somewhat over half its Co on octahedral sites, mixed with Ga, and the rest on tetrahedral ones. This is an ordered model with all of it on octahedral sites, in Imma, whose a and b axes lie at 45° to the cube's.", "The ground states with a U are in r²SCAN+U (U = 2.3 eV on Co) and PBE+U (U = 3.32 eV on Co).", "Each ground state has the lowest of a few collinear magnetic orders, which needn't be the real crystal's.", "A method without structure_from relaxed the crystal itself. Its time sums all of its runs on this crystal, with any search of magnetic orders. A method with structure_from starts from that ground state, whose runs its time leaves out, and so does one with relaxed_again_from, which then relaxes the crystal by its own method. Runs on elements and free atoms, which many crystals share, are mostly left out too. Machines differ, so like runs' times can differ severalfold. K-points are counted before symmetry."], "calculated": {"meta-GGAs": [{"method": "r²SCAN+D3, with HSE06's ε∞", "program": "dft", "structure_from": "r²SCAN+D3", "calculation": "the dielectric response", "magnetic_order_of_its_ground_state": "antiferromagnetic", "values": {"static permittivity": 10.3}, "details": {"static permittivity": "a mean over directions, with 11.1 along a, 10.5 along b and 9.28 along c of the calculated Imma cell"}, "vCPU_hours": 71, "longest_run": "r²SCAN+D3 finite-difference Γ-point phonons with their ground state (28 atoms, 90 k-points, spin-polarised): 54 min on 16 vCPUs (Intel Xeon)", "time_is_shared_with": ["HSE06"]}, {"method": "r²SCAN+D4, with HSE06's ε∞", "program": "dft", "structure_from": "r²SCAN+D4", "calculation": "the dielectric response", "magnetic_order_of_its_ground_state": "antiferromagnetic", "values": {"static permittivity": 10.4}, "details": {"static permittivity": "a mean over directions, with 11.2 along a, 10.5 along b and 9.35 along c of the calculated Imma cell"}, "vCPU_hours": 56, "longest_run": "HSE06 DFPT permittivity and Born charges with their ground state (28 atoms, 36 k-points, spin-polarised): 29 min on 32 vCPUs (AMD EPYC)", "time_is_shared_with": ["HSE06"]}, {"method": "r²SCAN+rVV10, with HSE06's ε∞", "program": "dft", "structure_from": "r²SCAN+rVV10", "calculation": "the dielectric response", "magnetic_order_of_its_ground_state": "antiferromagnetic", "values": {"static permittivity": 10.3}, "details": {"static permittivity": "a mean over directions, with 11.1 along a, 10.4 along b and 9.27 along c of the calculated Imma cell"}, "vCPU_hours": 89, "longest_run": "r²SCAN+rVV10 finite-difference Γ-point phonons with their ground state (28 atoms, 90 k-points, spin-polarised): 85 min on 16 vCPUs (Intel Xeon)", "time_is_shared_with": ["HSE06"]}, {"method": "r²SCAN, with HSE06's ε∞", "program": "dft", "structure_from": "r²SCAN", "calculation": "the dielectric response", "magnetic_order_of_its_ground_state": "antiferromagnetic", "values": {"static permittivity": 10.4}, "details": {"static permittivity": "a mean over directions, with 11.2 along a, 10.6 along b and 9.39 along c of the calculated Imma cell"}, "vCPU_hours": 102, "longest_run": "r²SCAN finite-difference Γ-point phonons with their ground state (28 atoms, 90 k-points, spin-polarised): 77 min on 16 vCPUs (Intel Xeon)", "time_is_shared_with": ["HSE06"]}], "functionals with a Hubbard U": [{"method": "PBE+U", "program": "dft", "structure_from": "PBE+U", "calculation": "the dielectric response", "magnetic_order_of_its_ground_state": "antiferromagnetic", "qualified_as": {"refractive index": "of the electrons alone, at long wavelengths", "birefringence": "of the electrons alone, at long wavelengths; in size"}, "caution": "Some of these results are doubtful; see the notes after them.", "values": {"static permittivity": 12.0, "electronic permittivity": 4.68, "refractive index": 2.16, "birefringence": 0.0271}, "details": {"static permittivity": "a mean over directions, with 12.9 along a, 12.1 along b and 10.9 along c of the calculated Imma cell", "electronic permittivity": "a mean over directions, with 4.65 along a, 4.76 along b and 4.64 along c of the calculated Imma cell", "refractive index": "a mean over directions, with 2.16 along a, 2.18 along b and 2.15 along c of the calculated Imma cell"}, "vCPU_hours": 30, "longest_run": "PBE+U DFPT Γ-point phonons, permittivity and Born charges with their ground state (28 atoms, 90 k-points, 480-point k-mesh for the field's response in a reduced basis, spin-polarised): 56 min on 32 vCPUs (Intel Xeon)", "notes_on_the_results": {"notes": ["In PBE+U, whose gaps are usually too narrow, the least direct gap is only 1.01 eV, so the index and the figures that follow from it may be too large."]}}, {"method": "PBEsol+U", "program": "dft", "relaxed_again_from": "r²SCAN+U", "calculation": "the dielectric response", "magnetic_order_of_its_ground_state": "antiferromagnetic", "qualified_as": {"static permittivity": "on the crystal relaxed again in that, with a U of 3.32 eV on Co", "electronic permittivity": "on the crystal relaxed again in that, with a U of 3.32 eV on Co", "refractive index": "of the electrons alone, at long wavelengths, on the crystal relaxed again in that, with a U of 3.32 eV on Co", "birefringence": "of the electrons alone, at long wavelengths, on the crystal relaxed again in that, with a U of 3.32 eV on Co; in size"}, "values": {"static permittivity": 11.4, "electronic permittivity": 4.69, "refractive index": 2.17, "birefringence": 0.0322}, "details": {"static permittivity": "a mean over directions, with 12.3 along a, 11.5 along b and 10.4 along c of the calculated Imma cell", "electronic permittivity": "a mean over directions, with 4.65 along a, 4.78 along b and 4.64 along c of the calculated Imma cell", "refractive index": "a mean over directions, with 2.16 along a, 2.19 along b and 2.15 along c of the calculated Imma cell"}, "vCPU_hours": 34, "longest_run": "PBEsol+U DFPT Γ-point phonons, permittivity and Born charges with their ground state (28 atoms, 90 k-points, 360-point k-mesh for the field's response in a reduced basis, spin-polarised): 2.1 h on 16 vCPUs (Intel Xeon)"}, {"method": "PBEsol+U", "program": "dft", "structure_from": "r²SCAN+U", "calculation": "the dielectric response", "magnetic_order_of_its_ground_state": "antiferromagnetic", "qualified_as": {"electronic permittivity": "on the structure from r²SCAN+U", "refractive index": "on the structure from r²SCAN+U, of the electrons alone, at long wavelengths", "birefringence": "on the structure from r²SCAN+U, of the electrons alone, at long wavelengths; in size"}, "values": {"electronic permittivity": 4.67, "refractive index": 2.16, "birefringence": 0.0299}, "details": {"electronic permittivity": "a mean over directions, with 4.64 along a, 4.75 along b and 4.62 along c of the calculated Imma cell", "refractive index": "a mean over directions, with 2.15 along a, 2.18 along b and 2.15 along c of the calculated Imma cell"}, "vCPU_hours": 88, "longest_run": "PBEsol+U DFPT Γ-point phonons, permittivity and Born charges with their ground state (28 atoms, 90 k-points, 360-point k-mesh for the field's response in a reduced basis, spin-polarised): 2.1 h on 16 vCPUs (Intel Xeon)", "time_is_shared_with": ["r²SCAN+U, with PBEsol+U's ε∞"]}, {"method": "r²SCAN+U, with PBEsol+U's ε∞", "program": "dft", "structure_from": "r²SCAN+U", "calculation": "the dielectric response", "magnetic_order_of_its_ground_state": "antiferromagnetic", "values": {"static permittivity": 11.1}, "details": {"static permittivity": "a mean over directions, with 11.9 along a, 11.2 along b and 10.1 along c of the calculated Imma cell"}, "vCPU_hours": 88, "longest_run": "PBEsol+U DFPT Γ-point phonons, permittivity and Born charges with their ground state (28 atoms, 90 k-points, 360-point k-mesh for the field's response in a reduced basis, spin-polarised): 2.1 h on 16 vCPUs (Intel Xeon)", "time_is_shared_with": ["PBEsol+U"]}], "hybrid functionals": [{"method": "B3LYP", "program": "dft", "structure_from": "B3LYP", "calculation": "the dielectric response", "magnetic_order_of_its_ground_state": "antiferromagnetic", "qualified_as": {"refractive index": "of the electrons alone, at long wavelengths", "birefringence": "of the electrons alone, at long wavelengths; in size"}, "values": {"static permittivity": 11.0, "electronic permittivity": 3.99, "refractive index": 2.0, "birefringence": 0.0229}, "details": {"static permittivity": "a mean over directions, with 11.7 along a, 11.3 along b and 9.9 along c of the calculated Imma cell", "electronic permittivity": "a mean over directions, with 3.96 along a, 4.05 along b and 3.96 along c of the calculated Imma cell", "refractive index": "a mean over directions, with 1.99 along a, 2.01 along b and 1.99 along c of the calculated Imma cell"}, "vCPU_hours": 76, "longest_run": "B3LYP DFPT Γ-point phonons with their ground state (28 atoms, 18 k-points, spin-polarised): 2.1 h on 32 vCPUs (Intel Xeon)"}, {"method": "HSE06", "program": "dft", "structure_from": "HSE06", "calculation": "the dielectric response", "magnetic_order_of_its_ground_state": "antiferromagnetic", "qualified_as": {"refractive index": "of the electrons alone, at long wavelengths", "birefringence": "of the electrons alone, at long wavelengths; in size"}, "values": {"static permittivity": 10.4, "electronic permittivity": 3.9, "refractive index": 1.97, "birefringence": 0.0197}, "details": {"static permittivity": "a mean over directions, with 11.2 along a, 10.5 along b and 9.47 along c of the calculated Imma cell", "electronic permittivity": "a mean over directions, with 3.87 along a, 3.95 along b and 3.87 along c of the calculated Imma cell", "refractive index": "a mean over directions, with 1.97 along a, 1.99 along b and 1.97 along c of the calculated Imma cell"}, "vCPU_hours": 110, "longest_run": "HSE06 DFPT Γ-point phonons with their ground state (28 atoms, 18 k-points, spin-polarised): 2.4 h on 32 vCPUs (Intel Xeon)"}, {"method": "HSE06", "program": "dft", "structure_from": "r²SCAN", "calculation": "the dielectric response", "magnetic_order_of_its_ground_state": "antiferromagnetic", "qualified_as": {"electronic permittivity": "on the structure from r²SCAN", "refractive index": "on the structure from r²SCAN, of the electrons alone, at long wavelengths", "birefringence": "on the structure from r²SCAN, of the electrons alone, at long wavelengths; in size"}, "values": {"electronic permittivity": 3.9, "refractive index": 1.97, "birefringence": 0.0222}, "details": {"electronic permittivity": "a mean over directions, with 3.87 along a, 3.96 along b and 3.88 along c of the calculated Imma cell", "refractive index": "a mean over directions, with 1.97 along a, 1.99 along b and 1.97 along c of the calculated Imma cell"}, "vCPU_hours": 30, "longest_run": "HSE06 DFPT permittivity and Born charges with their ground state (28 atoms, 36 k-points, spin-polarised): 52 min on 32 vCPUs (Intel Xeon)", "time_is_shared_with": ["r²SCAN, with HSE06's ε∞"]}, {"method": "HSE06", "program": "dft", "structure_from": "r²SCAN+rVV10", "calculation": "the dielectric response", "magnetic_order_of_its_ground_state": "antiferromagnetic", "qualified_as": {"electronic permittivity": "on the structure from r²SCAN+rVV10", "refractive index": "on the structure from r²SCAN+rVV10, of the electrons alone, at long wavelengths", "birefringence": "on the structure from r²SCAN+rVV10, of the electrons alone, at long wavelengths; in size"}, "values": {"electronic permittivity": 3.89, "refractive index": 1.97, "birefringence": 0.0225}, "details": {"electronic permittivity": "a mean over directions, with 3.86 along a, 3.95 along b and 3.87 along c of the calculated Imma cell", "refractive index": "a mean over directions, with 1.96 along a, 1.99 along b and 1.97 along c of the calculated Imma cell"}, "vCPU_hours": 19, "longest_run": "HSE06 DFPT permittivity and Born charges with their ground state (28 atoms, 36 k-points, spin-polarised): 30 min on 32 vCPUs (AMD EPYC)", "time_is_shared_with": ["r²SCAN+rVV10, with HSE06's ε∞"]}, {"method": "HSE06", "program": "dft", "structure_from": "r²SCAN+D3", "calculation": "the dielectric response", "magnetic_order_of_its_ground_state": "antiferromagnetic", "qualified_as": {"electronic permittivity": "on the structure from r²SCAN+D3", "refractive index": "on the structure from r²SCAN+D3, of the electrons alone, at long wavelengths", "birefringence": "on the structure from r²SCAN+D3, of the electrons alone, at long wavelengths; in size"}, "values": {"electronic permittivity": 3.89, "refractive index": 1.97, "birefringence": 0.0225}, "details": {"electronic permittivity": "a mean over directions, with 3.86 along a, 3.95 along b and 3.87 along c of the calculated Imma cell", "refractive index": "a mean over directions, with 1.96 along a, 1.99 along b and 1.97 along c of the calculated Imma cell"}, "vCPU_hours": 21, "longest_run": "HSE06 DFPT permittivity and Born charges with their ground state (28 atoms, 36 k-points, spin-polarised): 34 min on 32 vCPUs (AMD EPYC)", "time_is_shared_with": ["r²SCAN+D3, with HSE06's ε∞"]}, {"method": "HSE06", "program": "dft", "structure_from": "r²SCAN+D4", "calculation": "the dielectric response", "magnetic_order_of_its_ground_state": "antiferromagnetic", "qualified_as": {"electronic permittivity": "on the structure from r²SCAN+D4", "refractive index": "on the structure from r²SCAN+D4, of the electrons alone, at long wavelengths", "birefringence": "on the structure from r²SCAN+D4, of the electrons alone, at long wavelengths; in size"}, "values": {"electronic permittivity": 3.89, "refractive index": 1.97, "birefringence": 0.0211}, "details": {"electronic permittivity": "a mean over directions, with 3.86 along a, 3.94 along b and 3.87 along c of the calculated Imma cell", "refractive index": "a mean over directions, with 1.97 along a, 1.99 along b and 1.97 along c of the calculated Imma cell"}, "vCPU_hours": 17, "longest_run": "HSE06 DFPT permittivity and Born charges with their ground state (28 atoms, 36 k-points, spin-polarised): 29 min on 32 vCPUs (AMD EPYC)", "time_is_shared_with": ["r²SCAN+D4, with HSE06's ε∞"]}, {"method": "HSE06+D3", "program": "dft", "structure_from": "HSE06+D3", "calculation": "the dielectric response", "magnetic_order_of_its_ground_state": "antiferromagnetic", "qualified_as": {"refractive index": "of the electrons alone, at long wavelengths", "birefringence": "of the electrons alone, at long wavelengths; in size"}, "values": {"static permittivity": 10.1, "electronic permittivity": 3.87, "refractive index": 1.97, "birefringence": 0.0194}, "details": {"static permittivity": "a mean over directions, with 10.9 along a, 10.1 along b and 9.2 along c of the calculated Imma cell", "electronic permittivity": "a mean over directions, with 3.85 along a, 3.93 along b and 3.85 along c of the calculated Imma cell", "refractive index": "a mean over directions, with 1.96 along a, 1.98 along b and 1.96 along c of the calculated Imma cell"}, "vCPU_hours": 62, "longest_run": "HSE06+D3 DFPT Γ-point phonons with their ground state (28 atoms, 18 k-points, spin-polarised): 86 min on 32 vCPUs (Intel Xeon)"}, {"method": "HSEsol", "program": "dft", "structure_from": "HSEsol", "calculation": "the dielectric response", "magnetic_order_of_its_ground_state": "antiferromagnetic", "qualified_as": {"refractive index": "of the electrons alone, at long wavelengths", "birefringence": "of the electrons alone, at long wavelengths; in size"}, "values": {"static permittivity": 10.1, "electronic permittivity": 3.92, "refractive index": 1.98, "birefringence": 0.0211}, "details": {"static permittivity": "a mean over directions, with 10.9 along a, 10.2 along b and 9.2 along c of the calculated Imma cell", "electronic permittivity": "a mean over directions, with 3.9 along a, 3.98 along b and 3.9 along c of the calculated Imma cell", "refractive index": "a mean over directions, with 1.97 along a, 1.99 along b and 1.97 along c of the calculated Imma cell"}, "vCPU_hours": 53, "longest_run": "HSEsol DFPT Γ-point phonons with their ground state (28 atoms, 18 k-points, spin-polarised): 56 min on 32 vCPUs (AMD EPYC)"}, {"method": "PBE0", "program": "dft", "structure_from": "PBE0", "calculation": "the dielectric response", "magnetic_order_of_its_ground_state": "antiferromagnetic", "qualified_as": {"refractive index": "of the electrons alone, at long wavelengths", "birefringence": "of the electrons alone, at long wavelengths; in size"}, "values": {"static permittivity": 10.4, "electronic permittivity": 3.88, "refractive index": 1.97, "birefringence": 0.0195}, "details": {"static permittivity": "a mean over directions, with 11.2 along a, 10.5 along b and 9.45 along c of the calculated Imma cell", "electronic permittivity": "a mean over directions, with 3.86 along a, 3.93 along b and 3.86 along c of the calculated Imma cell", "refractive index": "a mean over directions, with 1.96 along a, 1.98 along b and 1.96 along c of the calculated Imma cell"}, "vCPU_hours": 46, "longest_run": "PBE0 DFPT Γ-point phonons with their ground state (28 atoms, 18 k-points, spin-polarised): 61 min on 32 vCPUs (AMD EPYC)"}, {"method": "r²SCAN+U with independent particles and HSE06's gap", "program": "dft", "structure_from": "r²SCAN+U", "calculation": "an absorption spectrum", "magnetic_order_of_its_ground_state": "antiferromagnetic", "qualified_as": {"electronic permittivity": "a mean over directions"}, "values": {"electronic permittivity": 3.8}, "vCPU_hours": 4.4, "longest_run": "r²SCAN+U single point with independent-particle optics (28 atoms, 150 k-points, 90 empty bands, spin-polarised): 10 min on 16 vCPUs (AMD EPYC)", "time_is_shared_with": ["r²SCAN+U with independent particles and HSE06's gap, at 589 nm", "r²SCAN+U with independent particles and HSE06's gap, at long wavelengths"]}, {"method": "r²SCAN+U with independent particles and HSE06's gap, at 589 nm", "program": "dft", "structure_from": "r²SCAN+U", "calculation": "an absorption spectrum", "magnetic_order_of_its_ground_state": "antiferromagnetic", "qualified_as": {"refractive index": "a mean over directions", "birefringence": "in size"}, "values": {"refractive index": 1.99, "birefringence": 0.0239}, "vCPU_hours": 4.4, "longest_run": "r²SCAN+U single point with independent-particle optics (28 atoms, 150 k-points, 90 empty bands, spin-polarised): 10 min on 16 vCPUs (AMD EPYC)", "time_is_shared_with": ["r²SCAN+U with independent particles and HSE06's gap", "r²SCAN+U with independent particles and HSE06's gap, at long wavelengths"]}, {"method": "r²SCAN+U with independent particles and HSE06's gap, at long wavelengths", "program": "dft", "structure_from": "r²SCAN+U", "calculation": "an absorption spectrum", "magnetic_order_of_its_ground_state": "antiferromagnetic", "qualified_as": {"refractive index": "a mean over directions", "birefringence": "in size"}, "values": {"refractive index": 1.95, "birefringence": 0.0201}, "vCPU_hours": 4.4, "longest_run": "r²SCAN+U single point with independent-particle optics (28 atoms, 150 k-points, 90 empty bands, spin-polarised): 10 min on 16 vCPUs (AMD EPYC)", "time_is_shared_with": ["r²SCAN+U with independent particles and HSE06's gap", "r²SCAN+U with independent particles and HSE06's gap, at 589 nm"]}]}, "without_a_value": [{"methods": ["the dielectric response, on r²SCANh"], "why": "It ran, and gave no value of this that we count. Its report says: A magnet's response isn't set up here in r²SCANh."}, {"methods": ["the dielectric response, on r²SCAN0"], "why": "It ran, and gave no value of this that we count. Its report says: A magnet's response isn't set up here in r²SCAN0."}, {"methods": ["the dielectric response, on LDA"], "why": "Our set-up doesn't run it: A permittivity needs an insulator, and this crystal has no gap, or almost none. That goes by its ground state in LDA, and not by the real crystal."}, {"methods": ["the dielectric response, on PBEsol"], "why": "Our set-up doesn't run it: A permittivity needs an insulator, and this crystal has no gap, or almost none. That goes by its ground state in PBEsol, and not by the real crystal."}, {"methods": ["the dielectric response, on RPBE"], "why": "Our set-up doesn't run it: A permittivity needs an insulator, and this crystal has no gap, or almost none. That goes by its ground state in RPBE, and not by the real crystal."}, {"methods": ["the dielectric response, on revPBE"], "why": "Our set-up doesn't run it: A permittivity needs an insulator, and this crystal has no gap, or almost none. That goes by its ground state in revPBE, and not by the real crystal."}, {"methods": ["the dielectric response, on BLYP"], "why": "Our set-up doesn't run it: A permittivity needs an insulator, and this crystal has no gap, or almost none. That goes by its ground state in BLYP, and not by the real crystal."}, {"methods": ["the dielectric response, on revPBE+D3"], "why": "It ran, and gave no value of this that we count. Its report says: This tool's values are printed only as calculated, and are too unsure to count as results. In revPBE+D3 the gap is only 0.09 eV, which is under the limit that we set for relying on the response to a field."}, {"methods": ["the dielectric response, on PBE"], "why": "Our set-up doesn't run it: A permittivity needs an insulator, and this crystal has no gap, or almost none. That goes by its ground state in PBE, and not by the real crystal."}, {"methods": ["the dielectric response, on PBE+D3"], "why": "Our set-up doesn't run it: A permittivity needs an insulator, and this crystal has no gap, or almost none. That goes by its ground state in PBE+D3, and not by the real crystal."}]}